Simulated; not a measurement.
{"formula": "(N2H6)(H2PO4)2", "space_group": "P2_1/c", "property": "effective masses", "method": {"name": "r²SCAN+rVV10 without spin–orbit coupling or phonons, as the bare bands' conductivity masses, averaged over each edge's carriers at 300 K", "program": "The DFT code and BoltzTraP2 26.3.1"}, "notes": ["A carrier's mass is the harmonic mean over directions.", "The distance to the next band is the least at one k-point, among the states within 0.1 eV of the edge.", "Coordinates of k are in the reciprocal axes of the conventional cell.", "The remaining notes are on the crystal's structure and ground state.", "In a crystal of molecules, the gap in r²SCAN+rVV10 was typically 35 to 45% narrower than by G₀W₀ in our tests."], "caution": "Some of these results are doubtful; see the notes after them.", "values": {"electron_mass_mₑ": 0.73, "electron_masses_by_direction_mₑ": {"at 5° from the normal to the bc plane": 0.54, "at 5° from c": 0.71, "along b": 1.1}, "electron_density_of_states_mass_mₑ": 0.74, "effective_density_of_conduction_states_at_300_K_per_cm3": 1.6e+19, "conduction_bottom_at": "Γ", "distance_to_the_next_conduction_band_eV": 0.73, "hole_mass_mₑ": 15, "hole_masses_by_direction_mₑ": {"along b": 10, "at 16° from the normal to the bc plane": 17, "at 16° from c": 26}, "hole_density_of_states_mass_mₑ": 18, "effective_density_of_valence_states_at_300_K_per_cm3": 2e+21, "valence_top_at": "zone-boundary point k = (0.5, 0.5, −0.5)", "distance_to_the_next_valence_band_eV": 0.0}, "structure": {"cell": {"a": 4.416, "b": 7.878, "c": 10.602, "beta": 100.65}, "sites": [["N", "4e", -0.0139, 0.0828, 0.027], ["H", "4e", 0.0548, 0.5476, 0.1382], ["H", "4e", 0.0432, 0.0729, 0.127], ["H", "4e", 0.1452, 0.16, 0.9904], ["H", "4e", 0.2406, 0.6253, 0.5034], ["H", "4e", 0.3425, 0.6557, 0.7995], ["P", "4e", 0.4847, 0.1627, 0.3249], ["O", "4e", 0.2333, 0.5676, 0.0936], ["O", "4e", 0.2224, 0.036, 0.2852], ["O", "4e", 0.415, 0.723, 0.3032], ["O", "4e", 0.4077, 0.1873, 0.9012]], "relaxed_in": "r²SCAN+rVV10", "starting_structure": "a measured one from the Crystallography Open Database"}, "ground_state": {"method": "r²SCAN+rVV10", "program": "dft", "energy_above_hull_meV_per_atom": 63, "magnetic_order": "none"}, "notes_on_the_results": {"notes": ["The valence band comes within 0.02 eV of its top at Γ too.", "Two bands meet at the valence top, to within 5 meV."], "on_the_method": {"known_error": "We have no test on crystals of molecules or on bands as narrow as its holes', whose masses depend strongly on the functional, and whose real carriers often hop as small polarons."}}, "run_times": {"this_property": ["r²SCAN+rVV10 single point with band energies, 5 runs (44 atoms, 30 k-points): from 12 s (bands at 55 k-points) to 54 s (bands at 284 k-points) on 16 vCPUs, summing to 2.1 min.", "BoltzTraP2, band interpolation and Boltzmann transport (44 atoms, 11 bands, 514 irreducible k-points): 7 s on 4 vCPUs (AMD EPYC).", "Together these used 35 vCPU-minutes."]}}